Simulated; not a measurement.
{"formula": "ScPd9Sb2", "space_group": "P4/mmm", "property": "electric field gradients and quadrupole couplings", "method": {"name": "r²SCAN", "program": "our DFT code", "known_error": "In our tests on 74 crystals, 83 quadrupole couplings of various elements lay typically 10% from the measured ones, and within 25% four times in five, though small ones can be far off."}, "notes": ["The gradients are for atoms at rest. Vzz is the tensor's principal value of largest size. A coupling is the size of eQVzz/h, for the isotope's tabulated quadrupole moment Q (Stone, IAEA, INDC(NDS)-0833, 2021). A site's number counts its element's sites in the structure's order.", "Spin–orbit coupling is left out, which can move the gradients at and beside Sb. In our tests it moved some heavy elements' by next to nothing, and Bi's in Bi₂Se₃ by over half."], "caution": "Some of these results are doubtful; see the notes after them.", "values": {"sites": {"Sc": {"Vzz_1e21_V_per_m2": 0.76, "asymmetry": 0.0, "isotope": "45Sc", "quadrupole_coupling_size_MHz": 4.06, "highest_NQR_line_MHz": 0.87}, "Pd1": {"Vzz_1e21_V_per_m2": -8.08, "asymmetry": 0.0, "isotope": "105Pd", "quadrupole_coupling_size_MHz": 129, "highest_NQR_line_MHz": 38.7}, "Pd2": {"Vzz_1e21_V_per_m2": -9.29, "asymmetry": 0.04, "isotope": "105Pd", "quadrupole_coupling_size_MHz": 148, "highest_NQR_line_MHz": 44.5}, "Pd3": {"Vzz_1e21_V_per_m2": -9.1, "asymmetry": 0.0, "isotope": "105Pd", "quadrupole_coupling_size_MHz": 145, "highest_NQR_line_MHz": 43.6}, "Pd4": {"Vzz_1e21_V_per_m2": -8.89, "asymmetry": 0.21, "isotope": "105Pd", "quadrupole_coupling_size_MHz": 142, "highest_NQR_line_MHz": 42.2}, "Sb": {"Vzz_1e21_V_per_m2": 2.79, "asymmetry": 0.0, "Vzz_axis": "along c", "isotope": "121Sb", "quadrupole_coupling_size_MHz": 36.6, "highest_NQR_line_MHz": 11.0}}}, "structure": {"cell": {"a": 4.009, "c": 11.972}, "sites": [["Sc", "1a", 0, 0, 0], ["Pd", "1c", 0.5, 0.5, 0], ["Pd", "2e", 0, 0.5, 0.5], ["Pd", "2h", 0.5, 0.5, 0.3354], ["Pd", "4i", 0, 0.5, 0.1652], ["Sb", "2g", 0, 0, 0.3294]], "relaxed_in": "r²SCAN", "starting_structure": "a calculated one from the Alexandria database"}, "ground_state": {"method": "r²SCAN", "program": "our DFT code", "energy_above_hull_meV_per_atom": 30, "magnetic_order": "none"}, "notes_on_the_results": {"notes": ["At Sb, a coarser mesh of k-points changes the gradient by 13%.", "By Löwdin's projections, Sb's p orbital along the axis of Vzz holds 1.03 electrons, and the two across it 1.05 each on average. These counts move charge from anions to cations, so they compare only between sites with like neighbours, and to about 0.03 electron. In our tests an imbalance of under 0.2 electron followed the gradient poorly.", "The gradient at Pd1, Pd2, Pd3 and Pd4 is what is left of large parts that cancel. In our repeats of gradients over 0.3 × 10²¹ V/m² that passed our other checks, our DFT code's and VASP's sizes differed by over a quarter at 3 of 36 sites of Pd and 12 of 55 of Pt.", "At Sc, Pd1, Pd2, Pd3 and Pd4, a coarser mesh of k-points may change the gradient by up to a quarter, or by 0.04 × 10²¹ V/m² where it is small."]}, "run_times": {"this_property": ["Our DFT code, r²SCAN single point with electric field gradients (12 atoms, 968 k-points): 14 s on 16 vCPUs (AMD EPYC).", "Our DFT code, r²SCAN single point with electric field gradients (12 atoms, 432 k-points): 24 s on 4 vCPUs (AMD EPYC).", "Our DFT code, r²SCAN single point (12 atoms, 432 k-points): 25 s on 4 vCPUs (AMD EPYC).", "Together these used 7.0 vCPU-minutes."]}}